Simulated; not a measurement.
{"formula": "RbK2OF", "space_group": "P2_1/m", "property": "spin–orbit splittings at the band edges", "method": {"name": "r²SCAN with spin–orbit coupling", "program": "dft", "known_error": "In our tests on 11 semiconductors with no atom heavier than tellurium, r²SCAN's split-off energies were typically 5% under the measured ones (in Carrier and Wei, arXiv:cond-mat/0403409), while its gaps are usually too narrow, and its spin splittings have had only one test against measurement (Sakano et al., arXiv:1205.3005)."}, "notes": ["The bands, and so the gap, were made self-consistent with spin–orbit coupling, with no atom moved.", "The crystal has an inversion, which with time reversal keeps every level twofold, so no band's spins are split.", "The remaining notes are on the crystal's structure and ground state.", "The gap in r²SCAN is typically 20 to 30% too narrow, by our tests."], "values": {"r²SCAN_gap_without_the_coupling_eV": 1.67, "r²SCAN_gap_with_the_coupling_eV": 1.67, "valence_top_at": "Γ", "conduction_bottom_at": "Γ", "valence_spin_splitting_meV": 0, "valence_spin_splitting_coefficient_α_eV_Å": 0, "conduction_spin_splitting_meV": 0, "conduction_spin_splitting_coefficient_α_eV_Å": 0}, "structure": {"cell": {"a": 7.639, "b": 3.82, "c": 8.368, "beta": 113.17}, "sites": [["Rb", "2e", 0.0446, 0.25, 0.338], ["K", "2e", 0.5751, 0.25, 0.3495], ["K", "2e", 0.6704, 0.25, 0.988], ["O", "2e", 0.2642, 0.25, 0.7775], ["F", "2e", 0.697, 0.25, 0.6872]], "relaxed_in": "r²SCAN", "starting_structure": "a calculated one from the Alexandria database"}, "ground_state": {"method": "r²SCAN", "program": "dft", "energy_above_hull_meV_per_atom": 56, "magnetic_order": "none"}, "notes_on_the_results": {"notes": ["Without the coupling, neither edge is a threefold level that lies clear of the other bands, so no split-off energy is given."]}, "run_times": {"this_property": ["r²SCAN+SOC single point with band energies (10 atoms, 48 k-points, with a search for the band edges over many further k-points): 12 s on 16 vCPUs (Intel Xeon)."]}}